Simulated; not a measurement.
{"formula": "K3La3CeSe8", "space_group": "R-3m", "property": "orbital make-up of the electronic states", "method": {"name": "r²SCAN+rVV10, with Löwdin's projections of the states", "program": "our DFT code", "known_error": "In our tests on 61 crystals, our DFT code and VASP agreed within 0.05 eV on a centre and 1 point on a share nine times in ten, but another choice of orbitals often changes a share by 10 to 60% of itself, and typically moves a centre by 0.1 eV, or by 0.3 for an early metal's d and 0.7 for a metal's p."}, "notes": ["Our DFT code projects the states on free atoms' orbitals, made orthogonal by Löwdin's method, and our own script averages over energy, so counts and shares are approximate.", "A shell's centre is the mean energy of the middle 80% of its filled states, over all its element's atoms, and its marks are the means around their 10% and 90% points. Its count includes its share of the bonds, so a formally empty shell has one too.", "Energies are from the valence-band top, and states are counted down to −12 eV, or −17 for K 3p, La 5d, Ce 5d and Se 4p. A shell may have gaps between its marks, so its centre is a mean and needn't be a level. Weight in a distant band can pull a mark far out, and the centre too.", "The shares of the highest filled and the lowest empty state are means over any states that are degenerate with them. Those within 0.3 eV can differ, since a flatter band nearby can outweigh that state.", "The rest of the states lies in shells that aren't named, such as most elements' outer s, or in no orbital, as between the atoms. Most metals' empty p shells aren't projected on, so their neighbours' counts and shares take in part of that weight.", "The d shells of La and Ce are wide enough to take in part of the neighbours' states, so their weight in the filled states can be too high.", "The f shell of La is empty in the free atom, so its count is mixed in from other states, and its weight in the filled states depends much on the projection.", "These states are calculated without spin–orbit coupling, which would split Ce 4f and Se 4p.", "The remaining notes are on the crystal's structure and ground state.", "r²SCAN leaves the 4f electron of trivalent Ce at the Fermi level, which can make an insulator a metal. A partly filled 4f shell has several states in r²SCAN, and a calculation can end in one that is up to 0.1 eV per atom above the lowest.", "The gap in r²SCAN+rVV10 is typically 20 to 30% too narrow, by our tests."], "caution": "The crystal's structure or ground state is in some doubt; see the notes after the results.", "structure": {"cell": {"a": 8.747, "c": 22.723}, "sites": [["K", "9d", 0.5, 0, 0.5], ["La", "9e", 0.5, 0, 0], ["Ce", "3a", 0, 0, 0], ["Se", "6c", 0, 0, 0.2614], ["Se", "18h", 0.1594, 0.8406, 0.0686]], "relaxed_in": "r²SCAN+rVV10", "starting_structure": "a calculated one from the Alexandria database"}, "values": {"filled_shells": {"K 3p": {"electrons_per_atom": 6.0, "centre_eV": -12.66, "lower_mark_eV": -12.7, "upper_mark_eV": -12.5}, "La 5d": {"electrons_per_atom": 1.7, "centre_eV": null, "lower_mark_eV": null, "upper_mark_eV": -0.7}, "La 4f": {"electrons_per_atom": 0.2, "centre_eV": -0.53, "lower_mark_eV": -3.0, "upper_mark_eV": -0.1}, "Ce 5d": {"electrons_per_atom": 2.1, "centre_eV": null, "lower_mark_eV": null, "upper_mark_eV": -0.9}, "Ce 4f": {"electrons_per_atom": 1.0, "centre_eV": -0.33, "lower_mark_eV": -1.0, "upper_mark_eV": -0.1}, "Se 4p": {"electrons_per_atom": 4.8, "centre_eV": -1.0, "lower_mark_eV": -1.9, "upper_mark_eV": -0.2}}, "shares_within_0.3_eV_of_the_valence_band_top_percent": {"Se 4p": 84, "Ce 4f": 8, "La 4f": 3, "La 5d": 2, "the rest": 3}, "shares_within_0.3_eV_of_the_conduction_band_bottom_percent": {"Ce 4f": 95, "Se 4p": 3, "La 5d": 1, "the rest": 1}, "shares_of_the_highest_filled_state_percent": {"Se 4p": 81, "Ce 4f": 12, "La 4f": 6, "the rest": 1}, "shares_of_the_lowest_empty_state_percent": {"Ce 4f": 99}}, "ground_state": {"method": "r²SCAN+rVV10", "program": "our DFT code", "energy_above_hull_meV_per_atom": 47, "magnetic_order": "none"}, "notes_on_the_results": {"notes": ["Part of La 5d lies far down, among the s bands, which pull its lower mark down to −10.0 eV, and can pull its centre too, which comes out at −2.10 eV, so neither is given as a value.", "Part of Ce 5d lies far down, among the s bands, which pull its lower mark down to −10.7 eV, and can pull its centre too, which comes out at −2.34 eV, so neither is given as a value.", "The highest energy at which K 3p holds most of the states is −12.58 eV, and the next band begins 1.05 eV above that.", "The remaining notes are on the crystal's structure and ground state.", "Its Ce comes out tetravalent, with no moment, which is doubtful in a compound without N, O, F or Cl: in our tests Ce was trivalent in all 30 such compounds that had a gap and a measured structure, though most of their formulas ask for that. So the real crystal, if it exists, may have moments on Ce, and then a narrower gap or none, whatever the method's usual error."]}, "run_times": {"this_property": ["Our DFT code, r²SCAN+rVV10 single point with density of states (15 atoms, 4×4×4 k-mesh, 8×8×8 k-mesh for the density of states): 65 s on 16 vCPUs (Intel Xeon)."]}}